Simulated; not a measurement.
{"material": "NiSi on In₂AsP(001)", "family": "semiconductors under one contact", "design": {"semiconductor": "In2AsP", "face": "(001)", "contact": "NiSi"}, "name": "NiSi on In₂AsP(001)", "semiconductor": "In2AsP", "semiconductor_face": "(001)", "contact": "NiSi", "contact_structure": "MnP type", "contact_space_group": "Pnma", "spin": "none, so any magnetic order is left out", "terminating_element": null, "segregated_element": null, "method": "Periodic cells of alternating semiconductor and contact, each with two interfaces and its own orientation of the contact, which takes the strain. The learned potential PET-MAD chose each cell's endings and arrangement. Our DFT code then relaxed all but the semiconductor's middle in r²SCAN (PAW, 480 eV). A barrier joins r²SCAN's Fermi level to the bulk's HSE06 band edges through the electrostatic potential in that middle, with spin–orbit coupling in the valence edge. It and the interface energy are means of the cell's two interfaces. The interface energy is against the bulk semiconductor and the strained contact, whose strain energy is the learned potential's, at the chemical potentials given, which are in the middle of any range that is left free, and against the pure element for any added atoms. That with no reservoir has each cell at the potentials that favour it least, of those that the two crystals allow with the difference between the two mixed elements held as given. A relaxation has settled once its forces are under 0.12 eV/Å and the next step promises under 0.03 eV, or once they are under 0.35 eV/Å and two steps have gained under 0.03 eV.", "check_against_measurements": {"summary": "The calculated electron barriers were compared with 84 published values, for cleanly laid metals and a few silicides on 16 semiconductors, and their difference between two semiconductors under one contact was 0.42 eV off (root mean square), or 0.38 eV without two partly finished cases. Diamond, SiC, GaN and ZnO were then set aside, as their barriers had been 0.6 to 1.2 eV off in separate checks of changing the contact, and on the other eleven it was 0.30 eV off, against 0.58 eV for predicting none, with barriers that were 0.16 eV too low on average, and nearly 0.4 eV on ZnS, ZnTe and CdTe. The difference between two contacts on one III–V crystal was worse than predicting none, and so was that between two nitrides or other such compounds on Si or Ge. On Ge, counting a later comparison, six of the seven contacts that were calculated under 0.35 eV measure 0.49 to 0.60. The ordered alloys, InAs, GaSb, AlSb, AlP, BP, BAs, BeTe, CdSe, the polar faces of CdS, compound contacts on any of these but Si and Ge, hole barriers, interface energies and the effect of changing the face are unchecked.", "properties": {"electron barrier": {"bar": "missed, with an error in a change of 0.42 eV, against a bar of 0.40 and 1.50 for predicting no change, once two partly finished cases are counted", "least_change_taken_as_resolved": "0.45 eV"}}, "failed": {"a barrier's change between two contacts on one III–V crystal": "an error in a change of 0.22 eV, against a bar of 0.40 and 0.17 for predicting no change", "a barrier's change between two nitrides or other such compounds on Si or Ge": "an error in a change of 0.36 eV, against a bar of 0.40 and 0.26 for predicting no change"}}, "notes": ["arsenic's chemical potential is against its layers as r²SCAN relaxed them, which lie much further apart than in grey arsenic", "every interface is clean and at 0 K; the search lets the outer 3 to 4 Å of each crystal mix, which for a reactive metal can take up most or all of the contact, as that may be only 11 Å thick", "the search is short and can miss the lowest arrangement, and the barriers have no image lowering or band bending", "the k-mesh is shifted to leave out the zone's centre, so states at a band's very edge aren't sampled; a negative barrier means that the Fermi level lies in the band, and its size is rough", "VASP supplied the band edges' small steps from the k-mesh to the true extrema, and the spin–orbit shift", "the two mixed elements' chemical potentials differ as the energies of formation of InAs and InP do, or as nearly as the contact allows", "In₂AsP is an ordered crystal, which stands for the alloy with equal parts"], "caution": "Some of these results are doubtful; see the notes after them.", "electron_barrier_eV": 0.11, "hole_barrier_eV": 0.64, "hse06_band_gap_eV": 0.75, "interface_energy_J_per_m2": 1.26, "interface_energy_with_no_reservoir_J_per_m2": 1.74, "values_are": "means over the cells", "cells_without_a_result": 0, "barrier_standard_error_eV": 0.08, "barrier_standard_error_is": "from the 0.14 eV by which such a contact's cells usually scatter", "chemical_potentials_against_the_elements_eV": {"In": -0.37, "As": -0.39, "P": -0.37, "Ni": -0.48, "Si": -0.48}, "cells": [{"contact_face": "(100)", "contact_strains_percent": [3.3, -6.3], "area_angstrom2": 108.3, "formula": "As28In54Ni84P32Si72", "electron_barrier_eV": 0.06, "hole_barrier_eV": 0.69, "interface_energy_J_per_m2": 1.3, "rough_electron_barriers_at_the_semiconductors_upper_and_lower_faces_from_the_field_in_its_middle_eV": [0.12, 0.01], "k_mesh": [4, 2, 1], "largest_force_eV_per_angstrom": 0.073, "relaxation_settled": true, "thickest_mixed_layer_angstrom": 0.0, "contact_atoms": 156, "contact_atoms_over_3.6_angstrom_from_the_semiconductors": 111, "structure_from_the_learned_potential": {"lattice_angstrom": [[4.247, 8.496, 0.0], [-8.495, 8.496, 0.0], [-4.996, 1.412, 44.804]], "species": ["Ni", "Ni", "Ni", "Ni", "Ni", "Ni", "Ni", "Ni", "Ni", "Ni", "Ni", "Ni", "Si", "Si", "Si", "Si", "Si", "Si", "Si", "Si", "Si", "Si", "Si", "Si", "Ni", "Ni", "Ni", "Ni", "Ni", "Ni", "Ni", "Ni", "Ni", "Ni", "Ni", "Ni", "P", "P", "P", "P", "P", "P", "P", "In", "In", "In", "In", "In", "In", "As", "As", "As", "As", "As", "As", "In", "In", "In", "In", "In", "In", "P", "P", "P", "P", "P", "P", "In", "In", "In", "In", "In", "In", "As", "As", "As", "As", "As", "As", "In", "In", "In", "In", "In", "In", "P", "P", "P", "P", "P", "P", "In", "In", "In", "In", "In", "In", "As", "As", "As", "As", "As", "As", "In", "In", "In", "In", "In", "In", "P", "P", "P", "P", "P", "P", "In", "In", "In", "In", "In", "In", "As", "As", "As", "As", "As", "As", "In", "In", "In", "In", "In", "In", "P", "P", "P", "P", "P", "P", "In", "In", "In", "In", "In", "In", "As", "As", "As", "As", "P", "Ni", "Ni", "Ni", "Ni", "Ni", "Ni", "Ni", "Ni", "Ni", "Ni", "Ni", "Ni", "Si", "Si", "Si", "Si", "Si", "Si", "Si", "Si", "Si", "Si", "Si", "Si", "Ni", "Ni", "Ni", "Ni", "Ni", "Ni", "Ni", "Ni", "Ni", "Ni", "Ni", "Ni", "Si", "Si", "Si", "Si", "Si", "Si", "Si", "Si", "Si", "Si", "Si", "Si", "Ni", "Ni", "Ni", "Ni", "Ni", "Ni", "Ni", "Ni", "Ni", "Ni", "Ni", "Ni", "Si", "Si", "Si", "Si", "Si", "Si", "Si", "Si", "Si", "Si", "Si", "Si", "Ni", "Ni", "Ni", "Ni", "Ni", "Ni", "Ni", "Ni", "Ni", "Ni", "Ni", "Ni", "Si", "Si", "Si", "Si", "Si", "Si", "Si", "Si", "Si", "Si", "Si", "Si", "Ni", "Ni", "Ni", "Ni", "Ni", "Ni", "Ni", "Ni", "Ni", "Ni", "Ni", "Ni", "Si", "Si", "Si", "Si", "Si", "Si", "Si", "Si", "Si", "Si", "Si", "Si"], "cartesian_positions_angstrom": [[-6.634, 8.258, -17.43], [-5.212, 11.099, -17.378], [-1.654, 5.458, -17.368], [1.165, 11.099, -17.324], [-0.216, 8.256, -17.33], [-3.79, 13.892, -17.298], [-4.053, 8.549, -17.339], [-0.537, 2.853, -17.291], [-5.47, 5.736, -17.276], [2.345, 8.6, -17.248], [0.917, 5.757, -17.242], [-2.606, 11.385, -17.243], [-7.129, 10.302, -16.454], [-2.153, 7.518, -16.439], [-3.555, 4.723, -16.38], [-4.234, 15.997, -16.361], [-0.687, 10.261, -16.297], [-5.706, 13.069, -16.299], [-3.963, 10.224, -15.704], [-0.465, 4.586, -15.631], [-5.434, 7.559, -15.661], [1.061, 7.526, -15.534], [-2.478, 13.1, -15.538], [2.331, 10.337, -15.461], [0.545, 11.59, -14.823], [-4.376, 14.257, -14.809], [-2.231, 5.885, -14.803], [-5.844, 11.214, -14.786], [0.084, 2.581, -14.77], [-3.501, 8.18, -14.783], [-0.878, 8.428, -14.748], [-7.199, 8.706, -14.746], [3.013, 8.279, -14.693], [1.474, 5.414, -14.685], [-4.837, 5.587, -14.692], [-2.072, 10.952, -14.682], [-2.497, 15.08, -13.854], [-0.351, 6.363, -13.709], [-3.978, 10.847, -13.47], [-0.378, 10.236, -13.458], [2.773, 6.55, -13.277], [-3.551, 6.574, -13.207], [-7.107, 10.393, -13.189], [-0.005, 4.06, -12.27], [-0.037, 12.652, -12.238], [-4.255, 16.928, -12.072], [-4.33, 13.018, -12.084], [-4.222, 8.758, -11.945], [-0.044, 8.26, -11.838], [-2.138, 4.189, -10.641], [-2.123, 12.797, -10.602], [2.042, 4.259, -10.523], [-6.372, 8.451, -10.46], [2.144, 8.549, -10.43], [-2.156, 8.513, -10.342], [-2.118, 10.716, -8.941], [-2.104, 14.832, -8.933], [-6.378, 10.632, -8.965], [2.121, 6.362, -8.945], [2.116, 10.682, -8.93], [-2.132, 6.286, -8.967], [0.0, 10.62, -7.501], [-4.247, 6.372, -7.501], [-4.247, 10.62, -7.501], [-4.247, 14.868, -7.501], [0.0, 2.124, -7.501], [0.0, 6.372, -7.501], [0.0, 12.744, -6.048], [-4.247, 8.496, -6.048], [-4.247, 12.744, -6.048], [0.0, 0.0, -6.048], [0.0, 4.248, -6.048], [0.0, 8.496, -6.048], [-2.124, 12.744, -4.501], [-6.371, 8.496, -4.501], [-6.371, 12.744, -4.501], [2.124, 8.496, -4.501], [-2.124, 4.248, -4.501], [-2.124, 8.496, -4.501], [-2.124, 10.62, -2.952], [-2.124, 14.868, -2.952], [-6.371, 10.62, -2.952], [2.124, 6.372, -2.952], [2.124, 10.62, -2.952], [-2.124, 6.372, -2.952], [0.0, 10.62, -1.5], [-4.247, 6.372, -1.5], [-4.247, 10.62, -1.5], [-4.247, 14.868, -1.5], [0.0, 2.124, -1.5], [0.0, 6.372, -1.5], [0.0, 12.744, -0.047], [-4.247, 8.496, -0.047], [-4.247, 12.744, -0.047], [0.0, 0.0, -0.047], [0.0, 4.248, -0.047], [0.0, 8.496, -0.047], [-2.124, 12.744, 1.5], [-6.371, 8.496, 1.5], [-6.371, 12.744, 1.5], [2.124, 8.496, 1.5], [-2.124, 4.248, 1.5], [-2.124, 8.496, 1.5], [-2.124, 10.62, 3.048], [-2.124, 14.868, 3.048], [-6.371, 10.62, 3.048], [2.124, 6.372, 3.048], [2.124, 10.62, 3.048], [-2.124, 6.372, 3.048], [0.0, 10.62, 4.501], [-4.247, 6.372, 4.501], [-4.247, 10.62, 4.501], [-4.247, 14.868, 4.501], [0.0, 2.124, 4.501], [0.0, 6.372, 4.501], [0.0, 12.744, 5.954], [-4.247, 8.496, 5.954], [-4.247, 12.744, 5.954], [0.0, 0.0, 5.954], [0.0, 4.248, 5.954], [0.0, 8.496, 5.954], [-2.124, 12.744, 7.501], [-6.371, 8.496, 7.501], [-6.371, 12.744, 7.501], [2.124, 8.496, 7.501], [-2.124, 4.248, 7.501], [-2.124, 8.496, 7.501], [-2.16, 10.636, 9.04], [-1.982, 14.858, 9.057], [-6.379, 10.62, 9.022], [2.03, 6.374, 9.078], [2.06, 10.608, 9.027], [-2.077, 6.381, 9.039], [-4.217, 14.801, 10.377], [-0.045, 2.27, 10.427], [-4.272, 10.458, 10.481], [-0.05, 10.602, 10.51], [-4.119, 6.344, 10.566], [-0.062, 6.379, 10.657], [-8.344, 8.519, 11.589], [-4.426, 12.652, 11.748], [-3.762, 4.153, 12.006], [-0.355, 8.587, 12.109], [-0.604, 4.226, 12.123], [-3.739, 8.41, 12.211], [-6.301, 9.028, 13.244], [2.365, 8.735, 13.319], [-2.479, 11.662, 13.381], [1.952, 4.879, 13.436], [-5.311, 6.104, 13.599], [-6.131, 11.134, 14.056], [-2.287, 4.277, 14.235], [-2.316, 9.54, 14.302], [0.51, 9.861, 14.339], [-0.94, 7.491, 14.428], [-2.893, 15.625, 14.424], [-0.592, 12.54, 14.4], [0.16, 1.012, 14.431], [-4.383, 12.853, 14.428], [-3.439, 6.886, 14.515], [2.894, 6.762, 14.528], [0.138, 3.587, 14.616], [-1.754, 2.195, 15.071], [-4.142, 10.713, 15.197], [-0.708, 5.481, 15.336], [-2.486, 13.58, 15.301], [1.045, 7.841, 15.29], [-5.257, 7.921, 15.39], [-0.824, 10.722, 15.888], [-3.533, 5.071, 15.976], [-4.276, 16.37, 16.043], [-7.105, 10.74, 16.023], [-5.739, 13.588, 16.073], [-2.243, 8.014, 16.117], [-1.688, 3.92, 16.868], [1.142, 9.668, 16.903], [-5.24, 9.673, 16.986], [-3.843, 12.496, 16.966], [-6.631, 6.837, 17.013], [-2.716, 10.072, 16.982], [-0.553, 1.454, 16.97], [-0.278, 6.968, 17.039], [0.837, 4.363, 17.016], [-1.22, 12.783, 17.012], [2.298, 7.155, 17.071], [-4.047, 7.049, 17.121], [-0.789, 9.011, 17.934], [0.644, 11.686, 17.895], [-4.292, 14.548, 17.97], [-2.13, 5.992, 17.948], [-7.152, 8.891, 17.932], [-5.767, 11.74, 17.934], [-3.909, 8.88, 18.663], [-2.557, 11.742, 18.655], [0.998, 6.063, 18.679], [-5.376, 6.012, 18.696], [2.409, 8.911, 18.642], [-0.439, 3.2, 18.63], [-0.884, 7.176, 19.587], [0.532, 10.006, 19.596], [-4.449, 12.801, 19.588], [-2.328, 4.266, 19.583], [-3.002, 15.644, 19.605], [-5.841, 9.961, 19.58], [-2.041, 9.727, 19.666], [-0.644, 12.465, 19.638], [2.904, 6.862, 19.654], [-3.458, 6.808, 19.651], [0.069, 1.174, 19.64], [1.451, 4.002, 19.643], [1.014, 7.953, 20.577], [-1.808, 2.258, 20.581], [-2.54, 13.585, 20.585], [-0.44, 5.1, 20.552], [-5.342, 7.925, 20.566], [-3.947, 10.76, 20.573], [-2.181, 7.936, 21.271], [-0.748, 10.77, 21.318], [-5.728, 13.593, 21.277], [-3.601, 5.08, 21.282], [-4.296, 16.431, 21.295], [-7.131, 10.756, 21.277], [-0.293, 6.83, 22.196], [1.133, 9.679, 22.228], [-3.83, 12.498, 22.217], [-1.705, 4.016, 22.219], [-6.655, 6.846, 22.217], [-5.243, 9.676, 22.202], [-2.658, 9.974, 22.273], [-1.247, 12.811, 22.287], [2.294, 7.14, 22.267], [-4.075, 7.137, 22.264], [-0.53, 1.485, 22.28], [0.868, 4.309, 22.251], [-0.776, 8.865, 23.192], [0.655, 11.729, 23.224], [-4.308, 14.542, 23.197], [-2.195, 6.066, 23.19], [-7.137, 8.895, 23.204], [-5.736, 11.726, 23.189], [-3.972, 8.893, 23.902], [-2.54, 11.704, 23.92], [0.981, 6.047, 23.899], [-5.366, 6.071, 23.921], [2.421, 8.872, 23.916], [-0.412, 3.246, 23.915], [-0.91, 7.122, 24.856], [0.515, 9.943, 24.819], [-4.437, 12.793, 24.846], [-2.298, 4.362, 24.852], [-3.011, 15.639, 24.834], [-5.837, 9.997, 24.836], [-2.072, 9.63, 24.891], [-0.642, 12.521, 24.898], [2.885, 6.811, 24.884], [-3.466, 6.874, 24.904], [0.069, 1.197, 24.887], [1.491, 4.019, 24.905], [0.99, 7.89, 25.821], [-1.836, 2.285, 25.78], [-2.541, 13.592, 25.829], [-0.38, 5.103, 25.852], [-5.346, 7.947, 25.834], [-3.932, 10.765, 25.845], [-2.178, 7.929, 26.586], [-0.792, 10.748, 26.488], [-5.716, 13.592, 26.557], [-3.632, 5.136, 26.541], [-4.327, 16.409, 26.503], [-7.12, 10.777, 26.531]]}, "structure_relaxed_in_r2scan": {"lattice_angstrom": [[4.247, 8.496, 0.0], [-8.495, 8.496, 0.0], [-4.991, 1.416, 44.827]], "species": ["Ni", "Ni", "Ni", "Ni", "Ni", "Ni", "Ni", "Ni", "Ni", "Ni", "Ni", "Ni", "Si", "Si", "Si", "Si", "Si", "Si", "Si", "Si", "Si", "Si", "Si", "Si", "Ni", "Ni", "Ni", "Ni", "Ni", "Ni", "Ni", "Ni", "Ni", "Ni", "Ni", "Ni", "P", "P", "P", "P", "P", "P", "P", "In", "In", "In", "In", "In", "In", "As", "As", "As", "As", "As", "As", "In", "In", "In", "In", "In", "In", "P", "P", "P", "P", "P", "P", "In", "In", "In", "In", "In", "In", "As", "As", "As", "As", "As", "As", "In", "In", "In", "In", "In", "In", "P", "P", "P", "P", "P", "P", "In", "In", "In", "In", "In", "In", "As", "As", "As", "As", "As", "As", "In", "In", "In", "In", "In", "In", "P", "P", "P", "P", "P", "P", "In", "In", "In", "In", "In", "In", "As", "As", "As", "As", "As", "As", "In", "In", "In", "In", "In", "In", "P", "P", "P", "P", "P", "P", "In", "In", "In", "In", "In", "In", "As", "As", "As", "As", "P", "Ni", "Ni", "Ni", "Ni", "Ni", "Ni", "Ni", "Ni", "Ni", "Ni", "Ni", "Ni", "Si", "Si", "Si", "Si", "Si", "Si", "Si", "Si", "Si", "Si", "Si", "Si", "Ni", "Ni", "Ni", "Ni", "Ni", "Ni", "Ni", "Ni", "Ni", "Ni", "Ni", "Ni", "Si", "Si", "Si", "Si", "Si", "Si", "Si", "Si", "Si", "Si", "Si", "Si", "Ni", "Ni", "Ni", "Ni", "Ni", "Ni", "Ni", "Ni", "Ni", "Ni", "Ni", "Ni", "Si", "Si", "Si", "Si", "Si", "Si", "Si", "Si", "Si", "Si", "Si", "Si", "Ni", "Ni", "Ni", "Ni", "Ni", "Ni", "Ni", "Ni", "Ni", "Ni", "Ni", "Ni", "Si", "Si", "Si", "Si", "Si", "Si", "Si", "Si", "Si", "Si", "Si", "Si", "Ni", "Ni", "Ni", "Ni", "Ni", "Ni", "Ni", "Ni", "Ni", "Ni", "Ni", "Ni", "Si", "Si", "Si", "Si", "Si", "Si", "Si", "Si", "Si", "Si", "Si", "Si"], "cartesian_positions_angstrom": [[-6.626, 8.251, -17.438], [-5.209, 11.059, -17.361], [-1.642, 5.434, -17.372], [1.143, 11.056, -17.344], [-0.214, 8.286, -17.333], [-3.778, 13.889, -17.319], [-4.056, 8.53, -17.333], [-0.546, 2.859, -17.286], [-5.476, 5.744, -17.292], [2.335, 8.586, -17.251], [0.925, 5.764, -17.243], [-2.625, 11.386, -17.225], [-7.145, 10.287, -16.457], [-2.138, 7.505, -16.435], [-3.567, 4.699, -16.422], [-4.237, 16.01, -16.38], [-0.712, 10.286, -16.272], [-5.681, 13.052, -16.303], [-3.932, 10.182, -15.648], [-0.421, 4.583, -15.618], [-5.458, 7.547, -15.634], [1.047, 7.574, -15.507], [-2.477, 13.118, -15.519], [2.296, 10.339, -15.451], [0.575, 11.64, -14.806], [-4.379, 14.283, -14.83], [-2.221, 5.83, -14.831], [-5.846, 11.173, -14.809], [0.062, 2.542, -14.785], [-3.517, 8.104, -14.79], [-0.897, 8.444, -14.744], [-7.206, 8.688, -14.738], [3.01, 8.3, -14.718], [1.513, 5.463, -14.721], [-4.807, 5.558, -14.704], [-2.063, 11.013, -14.655], [-2.468, 15.029, -13.828], [-0.349, 6.295, -13.692], [-3.98, 10.983, -13.459], [-0.307, 10.223, -13.494], [2.754, 6.611, -13.301], [-3.512, 6.526, -13.206], [-7.14, 10.385, -13.202], [-0.051, 4.051, -12.257], [-0.083, 12.634, -12.254], [-4.243, 16.927, -12.052], [-4.349, 13.108, -12.068], [-4.202, 8.801, -12.064], [-0.028, 8.252, -11.876], [-2.178, 4.169, -10.632], [-2.148, 12.805, -10.587], [2.017, 4.257, -10.531], [-6.33, 8.455, -10.493], [2.147, 8.537, -10.434], [-2.165, 8.509, -10.4], [-2.118, 10.689, -8.958], [-2.095, 14.852, -8.938], [-6.374, 10.619, -8.974], [2.119, 6.355, -8.946], [2.114, 10.666, -8.928], [-2.138, 6.295, -8.988], [0.0, 10.62, -7.501], [-4.247, 6.372, -7.501], [-4.247, 10.62, -7.501], [-4.247, 14.868, -7.501], [0.0, 2.124, -7.501], [0.0, 6.372, -7.501], [0.0, 12.744, -6.048], [-4.247, 8.496, -6.048], [-4.247, 12.744, -6.048], [0.0, 0.0, -6.048], [0.0, 4.248, -6.048], [0.0, 8.496, -6.048], [-2.124, 12.744, -4.501], [-6.371, 8.496, -4.501], [-6.371, 12.744, -4.501], [2.124, 8.496, -4.501], [-2.124, 4.248, -4.501], [-2.124, 8.496, -4.501], [-2.124, 10.62, -2.952], [-2.124, 14.868, -2.952], [-6.371, 10.62, -2.952], [2.124, 6.372, -2.952], [2.124, 10.62, -2.952], [-2.124, 6.372, -2.952], [0.0, 10.62, -1.5], [-4.247, 6.372, -1.5], [-4.247, 10.62, -1.5], [-4.247, 14.868, -1.5], [0.0, 2.124, -1.5], [0.0, 6.372, -1.5], [0.0, 12.744, -0.047], [-4.247, 8.496, -0.047], [-4.247, 12.744, -0.047], [0.0, 0.0, -0.047], [0.0, 4.248, -0.047], [0.0, 8.496, -0.047], [-2.124, 12.744, 1.5], [-6.371, 8.496, 1.5], [-6.371, 12.744, 1.5], [2.124, 8.496, 1.5], [-2.124, 4.248, 1.5], [-2.124, 8.496, 1.5], [-2.124, 10.62, 3.048], [-2.124, 14.868, 3.048], [-6.371, 10.62, 3.048], [2.124, 6.372, 3.048], [2.124, 10.62, 3.048], [-2.124, 6.372, 3.048], [0.0, 10.62, 4.501], [-4.247, 6.372, 4.501], [-4.247, 10.62, 4.501], [-4.247, 14.868, 4.501], [0.0, 2.124, 4.501], [0.0, 6.372, 4.501], [0.0, 12.744, 5.954], [-4.247, 8.496, 5.954], [-4.247, 12.744, 5.954], [0.0, 0.0, 5.954], [0.0, 4.248, 5.954], [0.0, 8.496, 5.954], [-2.124, 12.744, 7.501], [-6.371, 8.496, 7.501], [-6.371, 12.744, 7.501], [2.124, 8.496, 7.501], [-2.124, 4.248, 7.501], [-2.124, 8.496, 7.501], [-2.165, 10.636, 9.052], [-1.961, 14.862, 9.061], [-6.369, 10.625, 9.031], [2.035, 6.374, 9.086], [2.048, 10.61, 9.02], [-2.073, 6.38, 9.06], [-4.199, 14.837, 10.375], [-0.055, 2.327, 10.399], [-4.276, 10.462, 10.51], [-0.049, 10.625, 10.514], [-4.113, 6.368, 10.58], [-0.042, 6.408, 10.681], [-8.375, 8.587, 11.544], [-4.405, 12.692, 11.738], [-3.75, 4.172, 12.031], [-0.328, 8.616, 12.13], [-0.595, 4.247, 12.135], [-3.727, 8.421, 12.274], [-6.368, 8.993, 13.219], [2.389, 8.745, 13.319], [-2.442, 11.676, 13.344], [1.977, 4.84, 13.412], [-5.372, 6.139, 13.578], [-6.118, 11.108, 14.072], [-2.26, 4.29, 14.237], [-2.284, 9.569, 14.314], [0.509, 9.819, 14.354], [-0.994, 7.42, 14.394], [-2.927, 15.623, 14.449], [-0.576, 12.567, 14.408], [0.143, 1.003, 14.471], [-4.38, 12.827, 14.404], [-3.502, 6.881, 14.536], [2.849, 6.73, 14.518], [0.145, 3.56, 14.588], [-1.764, 2.2, 15.043], [-4.113, 10.707, 15.173], [-0.663, 5.459, 15.334], [-2.494, 13.57, 15.283], [0.999, 7.801, 15.256], [-5.303, 7.928, 15.374], [-0.793, 10.727, 15.891], [-3.524, 5.072, 15.982], [-4.325, 16.34, 16.041], [-7.115, 10.734, 16.023], [-5.728, 13.556, 16.054], [-2.245, 7.994, 16.1], [-1.685, 3.925, 16.838], [1.137, 9.647, 16.902], [-5.234, 9.669, 16.963], [-3.832, 12.504, 16.972], [-6.652, 6.799, 17.021], [-2.699, 10.079, 16.968], [-0.555, 1.454, 16.98], [-0.291, 6.954, 17.044], [0.844, 4.362, 17.016], [-1.221, 12.775, 17.015], [2.262, 7.116, 17.076], [-4.07, 7.081, 17.114], [-0.798, 9.0, 17.926], [0.667, 11.687, 17.888], [-4.307, 14.54, 17.967], [-2.144, 5.999, 17.933], [-7.143, 8.875, 17.9], [-5.758, 11.741, 17.913], [-3.902, 8.891, 18.652], [-2.55, 11.726, 18.654], [0.98, 6.048, 18.69], [-5.373, 6.014, 18.689], [2.41, 8.893, 18.631], [-0.453, 3.218, 18.613], [-0.891, 7.164, 19.604], [0.534, 10.002, 19.595], [-4.452, 12.792, 19.588], [-2.337, 4.286, 19.602], [-3.006, 15.648, 19.604], [-5.84, 9.966, 19.568], [-2.033, 9.7, 19.688], [-0.638, 12.462, 19.639], [2.899, 6.838, 19.656], [-3.459, 6.808, 19.653], [0.081, 1.177, 19.618], [1.456, 3.974, 19.65], [1.006, 7.943, 20.58], [-1.798, 2.266, 20.561], [-2.541, 13.578, 20.579], [-0.441, 5.082, 20.557], [-5.343, 7.922, 20.562], [-3.946, 10.75, 20.571], [-2.183, 7.924, 21.291], [-0.747, 10.763, 21.324], [-5.733, 13.583, 21.287], [-3.606, 5.083, 21.298], [-4.3, 16.437, 21.29], [-7.126, 10.74, 21.283], [-0.293, 6.815, 22.212], [1.143, 9.683, 22.217], [-3.825, 12.496, 22.225], [-1.707, 4.009, 22.23], [-6.656, 6.832, 22.218], [-5.235, 9.661, 22.206], [-2.658, 9.971, 22.276], [-1.252, 12.812, 22.293], [2.29, 7.15, 22.275], [-4.084, 7.145, 22.279], [-0.532, 1.495, 22.278], [0.862, 4.295, 22.262], [-0.76, 8.864, 23.192], [0.653, 11.73, 23.229], [-4.312, 14.545, 23.193], [-2.199, 6.062, 23.202], [-7.134, 8.89, 23.202], [-5.731, 11.72, 23.189], [-3.972, 8.892, 23.92], [-2.537, 11.703, 23.931], [0.985, 6.036, 23.91], [-5.372, 6.066, 23.937], [2.423, 8.885, 23.919], [-0.421, 3.239, 23.933], [-0.91, 7.122, 24.862], [0.514, 9.956, 24.829], [-4.441, 12.8, 24.851], [-2.306, 4.366, 24.867], [-3.014, 15.645, 24.84], [-5.843, 10.006, 24.842], [-2.061, 9.623, 24.885], [-0.64, 12.517, 24.91], [2.888, 6.814, 24.892], [-3.469, 6.858, 24.92], [0.076, 1.185, 24.895], [1.492, 4.004, 24.911], [0.996, 7.9, 25.82], [-1.827, 2.278, 25.796], [-2.55, 13.588, 25.849], [-0.386, 5.088, 25.874], [-5.347, 7.956, 25.855], [-3.923, 10.752, 25.841], [-2.171, 7.929, 26.601], [-0.803, 10.744, 26.505], [-5.732, 13.579, 26.572], [-3.627, 5.131, 26.574], [-4.316, 16.405, 26.528], [-7.127, 10.776, 26.558]]}}, {"contact_face": "(001)", "contact_strains_percent": [6.9, -1.2], "area_angstrom2": 108.3, "formula": "As30In55Ni72P31Si60", "electron_barrier_eV": 0.13, "hole_barrier_eV": 0.62, "interface_energy_J_per_m2": 1.24, "k_mesh": [4, 2, 1], "largest_force_eV_per_angstrom": 0.074, "relaxation_settled": true, "thickest_mixed_layer_angstrom": 0.0, "contact_atoms": 132, "contact_atoms_over_3.6_angstrom_from_the_semiconductors": 74, "structure_from_the_learned_potential": {"lattice_angstrom": [[0.0, 8.496, 0.0], [-12.742, 0.0, 0.0], [3.946, -1.464, 43.197]], "species": ["Ni", "Ni", "Ni", "Ni", "Ni", "Ni", "Si", "Si", "Si", "Si", "Si", "Si", "Si", "Si", "Si", "Si", "Si", "Si", "Ni", "Ni", "Ni", "Ni", "Ni", "Ni", "Ni", "Ni", "Ni", "Ni", "Ni", "Ni", "P", "P", "P", "P", "P", "In", "P", "In", "In", "In", "In", "In", "In", "As", "As", "As", "As", "As", "As", "In", "In", "In", "In", "In", "In", "P", "P", "P", "P", "P", "P", "In", "In", "In", "In", "In", "In", "As", "As", "As", "As", "As", "As", "In", "In", "In", "In", "In", "In", "P", "P", "P", "P", "P", "P", "In", "In", "In", "In", "In", "In", "As", "As", "As", "As", "As", "As", "In", "In", "In", "In", "In", "In", "P", "P", "P", "P", "P", "P", "In", "In", "In", "In", "In", "In", "As", "As", "As", "As", "As", "As", "In", "In", "In", "In", "In", "In", "P", "P", "P", "P", "P", "P", "In", "In", "In", "In", "In", "In", "P", "As", "As", "As", "As", "As", "As", "Ni", "Ni", "Ni", "Ni", "Ni", "Ni", "Ni", "Ni", "Ni", "Ni", "Ni", "Ni", "Si", "Si", "Si", "Si", "Si", "Si", "Si", "Si", "Si", "Si", "Si", "Si", "Ni", "Ni", "Ni", "Ni", "Ni", "Ni", "Ni", "Ni", "Ni", "Ni", "Ni", "Ni", "Si", "Si", "Si", "Si", "Si", "Si", "Si", "Si", "Si", "Si", "Si", "Si", "Ni", "Ni", "Ni", "Ni", "Ni", "Ni", "Ni", "Ni", "Ni", "Ni", "Ni", "Ni", "Si", "Si", "Si", "Si", "Si", "Si", "Si", "Si", "Si", "Si", "Si", "Si", "Ni", "Ni", "Ni", "Ni", "Ni", "Ni", "Ni", "Ni", "Ni", "Ni", "Ni", "Ni", "Si", "Si", "Si", "Si", "Si", "Si", "Si", "Si", "Si", "Si", "Si", "Si", "Ni", "Ni", "Ni", "Ni", "Ni", "Ni"], "cartesian_positions_angstrom": [[-5.028, 8.294, -17.29], [-9.317, 2.536, -17.229], [-11.396, 8.258, -17.201], [-0.844, 5.402, -17.195], [-2.979, 2.569, -17.159], [-7.23, 5.402, -17.154], [-2.668, 0.268, -16.772], [-11.236, 5.968, -16.754], [-8.989, 0.251, -16.742], [-4.836, 6.007, -16.714], [-0.53, 3.118, -16.671], [-6.986, 3.153, -16.668], [-6.521, 0.774, -15.736], [-4.384, 3.573, -15.682], [-10.693, 3.381, -15.661], [-8.812, 6.211, -15.643], [-12.657, 0.802, -15.634], [-2.105, 6.406, -15.531], [-4.188, 1.059, -15.235], [-1.978, 4.052, -15.196], [-12.505, 7.002, -15.127], [-10.318, 1.115, -15.11], [-5.686, 7.356, -15.08], [-8.478, 3.933, -15.034], [-8.242, 8.181, -14.627], [-10.708, 5.36, -14.6], [-1.833, 0.037, -14.602], [-4.051, 5.521, -14.591], [-6.199, 2.674, -14.551], [-12.507, 2.8, -14.473], [-2.542, 2.152, -14.18], [-0.231, 5.048, -14.136], [-10.29, 7.491, -14.022], [-3.787, 7.577, -13.963], [-8.266, 1.886, -13.883], [-6.672, 5.46, -13.877], [-4.536, 2.141, -13.144], [-0.04, 0.745, -12.518], [-8.576, 3.996, -12.211], [-4.125, 4.545, -12.151], [-8.538, -0.01, -11.992], [-12.728, 3.793, -11.901], [-4.243, 0.079, -11.635], [-10.783, 0.076, -10.645], [-6.364, 4.211, -10.598], [-10.567, 4.253, -10.516], [-1.908, 0.044, -10.531], [-2.125, 4.246, -10.459], [-6.479, 8.411, -10.362], [-10.63, 6.457, -9.007], [-10.611, 2.101, -8.954], [-6.392, 6.232, -8.916], [-6.374, 2.152, -8.944], [-2.092, 6.412, -8.962], [-2.13, 2.106, -8.924], [-8.495, 6.372, -7.501], [-8.495, 2.124, -7.501], [-4.247, 6.372, -7.501], [-4.247, 2.124, -7.501], [0.0, 6.372, -7.501], [0.0, 2.124, -7.501], [-8.495, 8.496, -6.048], [-8.495, 4.248, -6.048], [-4.247, 8.496, -6.048], [-4.247, 4.248, -6.048], [0.0, 0.0, -6.048], [0.0, 4.248, -6.048], [-10.618, 8.496, -4.501], [-10.618, 4.248, -4.501], [-6.371, 8.496, -4.501], [-6.371, 4.248, -4.501], [-2.124, 8.496, -4.501], [-2.124, 4.248, -4.501], [-10.618, 6.372, -2.952], [-10.618, 2.124, -2.952], [-6.371, 6.372, -2.952], [-6.371, 2.124, -2.952], [-2.124, 6.372, -2.952], [-2.124, 2.124, -2.952], [-8.495, 6.372, -1.5], [-8.495, 2.124, -1.5], [-4.247, 6.372, -1.5], [-4.247, 2.124, -1.5], [0.0, 6.372, -1.5], [0.0, 2.124, -1.5], [-8.495, 8.496, -0.047], [-8.495, 4.248, -0.047], [-4.247, 8.496, -0.047], [-4.247, 4.248, -0.047], [0.0, 0.0, -0.047], [0.0, 4.248, -0.047], [-10.618, 8.496, 1.5], [-10.618, 4.248, 1.5], [-6.371, 8.496, 1.5], [-6.371, 4.248, 1.5], [-2.124, 8.496, 1.5], [-2.124, 4.248, 1.5], [-10.618, 6.372, 3.048], [-10.618, 2.124, 3.048], [-6.371, 6.372, 3.048], [-6.371, 2.124, 3.048], [-2.124, 6.372, 3.048], [-2.124, 2.124, 3.048], [-8.495, 6.372, 4.501], [-8.495, 2.124, 4.501], [-4.247, 6.372, 4.501], [-4.247, 2.124, 4.501], [0.0, 6.372, 4.501], [0.0, 2.124, 4.501], [-8.495, 8.496, 5.954], [-8.495, 4.248, 5.954], [-4.247, 8.496, 5.954], [-4.247, 4.248, 5.954], [0.0, 0.0, 5.954], [0.0, 4.248, 5.954], [-10.618, 8.496, 7.501], [-10.618, 4.248, 7.501], [-6.371, 8.496, 7.501], [-6.371, 4.248, 7.501], [-2.124, 8.496, 7.501], [-2.124, 4.248, 7.501], [-10.578, 6.354, 9.029], [-10.642, 2.153, 9.02], [-6.31, 6.393, 9.046], [-6.468, 2.104, 9.047], [-2.136, 6.387, 9.099], [-2.104, 2.095, 9.044], [-4.299, 1.827, 10.406], [-8.448, 6.521, 10.451], [-12.723, 2.148, 10.504], [-8.576, 2.247, 10.536], [-12.682, 6.398, 10.527], [-4.261, 6.386, 10.62], [-4.207, 4.021, 11.626], [-12.073, 0.034, 11.895], [-8.238, 4.43, 11.928], [-9.096, 0.114, 11.923], [-12.691, 4.293, 11.977], [-4.354, 8.536, 12.34], [-2.211, 3.838, 13.22], [-6.14, 3.669, 13.437], [-7.133, 0.132, 13.869], [-0.915, 0.276, 14.008], [-11.346, 3.115, 14.045], [-9.379, 5.795, 14.027], [-2.942, 5.847, 14.183], [-3.197, 8.182, 14.624], [-9.62, 8.123, 14.63], [-1.124, 2.541, 14.728], [-7.585, 2.347, 14.718], [-5.29, 5.401, 14.752], [-11.634, 5.348, 14.791], [-5.338, 1.088, 15.208], [-7.478, 6.773, 15.295], [-11.792, 1.162, 15.329], [-1.086, 6.815, 15.383], [-9.571, 3.931, 15.436], [-3.078, 3.926, 15.455], [-7.231, 4.461, 15.68], [-11.505, 7.386, 15.757], [-3.062, 1.628, 15.754], [-9.442, 1.596, 15.767], [-5.115, 7.364, 15.806], [-0.746, 4.542, 15.841], [-6.7, 2.036, 16.777], [-8.874, 7.737, 16.794], [-4.584, 4.91, 16.836], [-2.535, 7.767, 16.843], [-0.4, 2.107, 16.882], [-10.959, 4.909, 16.922], [-4.382, 2.615, 17.292], [-8.558, 5.455, 17.31], [-0.107, 8.313, 17.35], [-6.505, 8.268, 17.339], [-2.19, 5.494, 17.362], [-10.739, 2.599, 17.355], [-4.364, 6.869, 18.016], [-10.714, 6.89, 17.992], [-6.482, 4.015, 17.92], [-2.262, 1.209, 17.989], [-0.094, 4.056, 18.039], [-8.599, 1.191, 17.969], [-6.754, 6.312, 18.471], [-0.361, 6.366, 18.489], [-8.875, 3.495, 18.44], [-4.646, 0.665, 18.467], [-2.525, 3.515, 18.448], [-11.004, 0.666, 18.491], [-7.22, 0.237, 19.514], [-0.852, 0.252, 19.523], [-9.316, 5.902, 19.492], [-5.108, 3.065, 19.484], [-2.958, 5.905, 19.528], [-11.448, 3.07, 19.538], [-9.604, 8.194, 19.996], [-3.246, 8.198, 19.994], [-11.718, 5.376, 20.001], [-7.497, 2.528, 19.976], [-5.368, 5.348, 19.98], [-1.13, 2.543, 19.977], [-7.483, 6.774, 20.664], [-1.111, 6.79, 20.68], [-9.601, 3.957, 20.662], [-5.37, 1.117, 20.659], [-3.255, 3.946, 20.653], [-11.737, 1.12, 20.678], [-5.084, 7.307, 21.128], [-11.436, 7.32, 21.151], [-7.214, 4.477, 21.138], [-2.967, 1.66, 21.126], [-0.838, 4.489, 21.136], [-9.339, 1.658, 21.141], [-8.88, 7.742, 22.178], [-2.514, 7.757, 22.184], [-10.998, 4.917, 22.192], [-6.772, 2.076, 22.169], [-4.643, 4.911, 22.176], [-0.396, 2.096, 22.171], [-6.484, 8.269, 22.634], [-0.091, 8.298, 22.642], [-8.597, 5.448, 22.666], [-4.364, 2.625, 22.647], [-2.235, 5.455, 22.655], [-10.732, 2.619, 22.674], [-4.357, 6.857, 23.332], [-10.709, 6.868, 23.351], [-6.492, 4.021, 23.332], [-2.24, 1.227, 23.314], [-0.112, 4.037, 23.336], [-8.614, 1.203, 23.328], [-6.742, 6.318, 23.808], [-0.357, 6.332, 23.787], [-8.882, 3.497, 23.82], [-4.644, 0.662, 23.774], [-2.542, 3.517, 23.82], [-11.004, 0.666, 23.834], [-7.214, 0.232, 24.817], [-0.838, 0.28, 24.806], [-9.312, 5.904, 24.869], [-5.11, 3.034, 24.836], [-2.956, 5.904, 24.857], [-11.491, 3.052, 24.871], [-9.6, 8.206, 25.354], [-3.227, 8.232, 25.301], [-11.721, 5.337, 25.35], [-7.5, 2.513, 25.348], [-5.364, 5.322, 25.345], [-1.158, 2.552, 25.323]]}, "structure_relaxed_in_r2scan": {"lattice_angstrom": [[0.0, 8.496, 0.0], [-12.742, 0.0, 0.0], [3.978, -1.481, 43.257]], "species": ["Ni", "Ni", "Ni", "Ni", "Ni", "Ni", "Si", "Si", "Si", "Si", "Si", "Si", "Si", "Si", "Si", "Si", "Si", "Si", "Ni", "Ni", "Ni", "Ni", "Ni", "Ni", "Ni", "Ni", "Ni", "Ni", "Ni", "Ni", "P", "P", "P", "P", "P", "In", "P", "In", "In", "In", "In", "In", "In", "As", "As", "As", "As", "As", "As", "In", "In", "In", "In", "In", "In", "P", "P", "P", "P", "P", "P", "In", "In", "In", "In", "In", "In", "As", "As", "As", "As", "As", "As", "In", "In", "In", "In", "In", "In", "P", "P", "P", "P", "P", "P", "In", "In", "In", "In", "In", "In", "As", "As", "As", "As", "As", "As", "In", "In", "In", "In", "In", "In", "P", "P", "P", "P", "P", "P", "In", "In", "In", "In", "In", "In", "As", "As", "As", "As", "As", "As", "In", "In", "In", "In", "In", "In", "P", "P", "P", "P", "P", "P", "In", "In", "In", "In", "In", "In", "P", "As", "As", "As", "As", "As", "As", "Ni", "Ni", "Ni", "Ni", "Ni", "Ni", "Ni", "Ni", "Ni", "Ni", "Ni", "Ni", "Si", "Si", "Si", "Si", "Si", "Si", "Si", "Si", "Si", "Si", "Si", "Si", "Ni", "Ni", "Ni", "Ni", "Ni", "Ni", "Ni", "Ni", "Ni", "Ni", "Ni", "Ni", "Si", "Si", "Si", "Si", "Si", "Si", "Si", "Si", "Si", "Si", "Si", "Si", "Ni", "Ni", "Ni", "Ni", "Ni", "Ni", "Ni", "Ni", "Ni", "Ni", "Ni", "Ni", "Si", "Si", "Si", "Si", "Si", "Si", "Si", "Si", "Si", "Si", "Si", "Si", "Ni", "Ni", "Ni", "Ni", "Ni", "Ni", "Ni", "Ni", "Ni", "Ni", "Ni", "Ni", "Si", "Si", "Si", "Si", "Si", "Si", "Si", "Si", "Si", "Si", "Si", "Si", "Ni", "Ni", "Ni", "Ni", "Ni", "Ni"], "cartesian_positions_angstrom": [[-5.034, 8.324, -17.301], [-9.351, 2.563, -17.235], [-11.417, 8.265, -17.229], [-0.872, 5.408, -17.237], [-2.99, 2.59, -17.222], [-7.263, 5.421, -17.203], [-2.648, 0.294, -16.758], [-11.25, 5.977, -16.746], [-8.996, 0.274, -16.755], [-4.888, 6.036, -16.69], [-0.566, 3.13, -16.668], [-6.995, 3.195, -16.657], [-6.519, 0.792, -15.741], [-4.382, 3.586, -15.74], [-10.74, 3.406, -15.664], [-8.832, 6.225, -15.639], [-12.691, 0.79, -15.658], [-2.11, 6.384, -15.536], [-4.16, 1.104, -15.224], [-1.978, 4.036, -15.147], [-12.546, 6.984, -15.14], [-10.317, 1.12, -15.118], [-5.601, 7.432, -15.029], [-8.513, 3.912, -14.987], [-8.249, 8.217, -14.637], [-10.736, 5.384, -14.607], [-1.834, 0.015, -14.602], [-4.058, 5.489, -14.609], [-6.165, 2.688, -14.56], [-12.537, 2.774, -14.476], [-2.483, 2.112, -14.12], [-0.23, 5.058, -14.087], [-10.311, 7.521, -14.015], [-3.715, 7.511, -13.915], [-8.214, 1.892, -13.897], [-6.668, 5.497, -13.949], [-4.498, 2.122, -13.12], [-0.066, 0.683, -12.58], [-8.593, 4.039, -12.25], [-4.121, 4.548, -12.184], [-8.52, -0.015, -12.011], [-12.719, 3.72, -11.907], [-4.213, 0.078, -11.63], [-10.78, 0.071, -10.661], [-6.374, 4.219, -10.625], [-10.563, 4.248, -10.512], [-1.88, 0.028, -10.514], [-2.126, 4.24, -10.471], [-6.462, 8.409, -10.376], [-10.628, 6.458, -9.015], [-10.605, 2.095, -8.965], [-6.394, 6.231, -8.927], [-6.373, 2.159, -8.96], [-2.088, 6.397, -8.965], [-2.133, 2.1, -8.932], [-8.495, 6.372, -7.501], [-8.495, 2.124, -7.501], [-4.247, 6.372, -7.501], [-4.247, 2.124, -7.501], [0.0, 6.372, -7.501], [0.0, 2.124, -7.501], [-8.495, 8.496, -6.048], [-8.495, 4.248, -6.048], [-4.247, 8.496, -6.048], [-4.247, 4.248, -6.048], [0.0, 0.0, -6.048], [0.0, 4.248, -6.048], [-10.618, 8.496, -4.501], [-10.618, 4.248, -4.501], [-6.371, 8.496, -4.501], [-6.371, 4.248, -4.501], [-2.124, 8.496, -4.501], [-2.124, 4.248, -4.501], [-10.618, 6.372, -2.952], [-10.618, 2.124, -2.952], [-6.371, 6.372, -2.952], [-6.371, 2.124, -2.952], [-2.124, 6.372, -2.952], [-2.124, 2.124, -2.952], [-8.495, 6.372, -1.5], [-8.495, 2.124, -1.5], [-4.247, 6.372, -1.5], [-4.247, 2.124, -1.5], [0.0, 6.372, -1.5], [0.0, 2.124, -1.5], [-8.495, 8.496, -0.047], [-8.495, 4.248, -0.047], [-4.247, 8.496, -0.047], [-4.247, 4.248, -0.047], [0.0, 0.0, -0.047], [0.0, 4.248, -0.047], [-10.618, 8.496, 1.5], [-10.618, 4.248, 1.5], [-6.371, 8.496, 1.5], [-6.371, 4.248, 1.5], [-2.124, 8.496, 1.5], [-2.124, 4.248, 1.5], [-10.618, 6.372, 3.048], [-10.618, 2.124, 3.048], [-6.371, 6.372, 3.048], [-6.371, 2.124, 3.048], [-2.124, 6.372, 3.048], [-2.124, 2.124, 3.048], [-8.495, 6.372, 4.501], [-8.495, 2.124, 4.501], [-4.247, 6.372, 4.501], [-4.247, 2.124, 4.501], [0.0, 6.372, 4.501], [0.0, 2.124, 4.501], [-8.495, 8.496, 5.954], [-8.495, 4.248, 5.954], [-4.247, 8.496, 5.954], [-4.247, 4.248, 5.954], [0.0, 0.0, 5.954], [0.0, 4.248, 5.954], [-10.618, 8.496, 7.501], [-10.618, 4.248, 7.501], [-6.371, 8.496, 7.501], [-6.371, 4.248, 7.501], [-2.124, 8.496, 7.501], [-2.124, 4.248, 7.501], [-10.603, 6.355, 9.038], [-10.654, 2.156, 9.035], [-6.319, 6.394, 9.046], [-6.479, 2.102, 9.053], [-2.146, 6.389, 9.101], [-2.104, 2.096, 9.055], [-4.304, 1.822, 10.396], [-8.465, 6.553, 10.439], [-12.737, 2.211, 10.53], [-8.59, 2.269, 10.548], [-12.704, 6.437, 10.542], [-4.269, 6.383, 10.601], [-4.249, 4.018, 11.616], [-12.064, 0.093, 11.886], [-8.298, 4.478, 11.914], [-9.104, 0.141, 11.931], [-12.693, 4.364, 12.043], [-4.325, 8.508, 12.326], [-2.244, 3.816, 13.201], [-6.205, 3.728, 13.372], [-7.107, 0.126, 13.852], [-0.973, 0.289, 13.986], [-11.239, 3.088, 13.997], [-9.455, 5.856, 14.002], [-2.964, 5.868, 14.126], [-3.225, 8.178, 14.624], [-9.6, 8.155, 14.618], [-1.116, 2.541, 14.71], [-7.565, 2.35, 14.711], [-5.29, 5.388, 14.756], [-11.669, 5.32, 14.741], [-5.334, 1.084, 15.252], [-7.465, 6.767, 15.283], [-11.787, 1.145, 15.302], [-1.094, 6.803, 15.349], [-9.55, 3.959, 15.409], [-3.078, 3.924, 15.387], [-7.224, 4.457, 15.684], [-11.494, 7.362, 15.718], [-3.038, 1.622, 15.745], [-9.425, 1.617, 15.763], [-5.113, 7.345, 15.804], [-0.752, 4.527, 15.837], [-6.742, 2.038, 16.772], [-8.872, 7.725, 16.76], [-4.573, 4.904, 16.814], [-2.526, 7.745, 16.818], [-0.381, 2.082, 16.849], [-10.982, 4.899, 16.865], [-4.364, 2.602, 17.29], [-8.554, 5.439, 17.326], [-0.1, 8.273, 17.338], [-6.484, 8.263, 17.35], [-2.197, 5.457, 17.364], [-10.729, 2.59, 17.36], [-4.35, 6.851, 18.011], [-10.706, 6.868, 17.956], [-6.465, 4.011, 17.92], [-2.234, 1.199, 17.969], [-0.089, 4.031, 18.019], [-8.598, 1.173, 17.965], [-6.743, 6.304, 18.484], [-0.361, 6.336, 18.494], [-8.868, 3.484, 18.452], [-4.634, 0.654, 18.478], [-2.529, 3.498, 18.482], [-11.004, 0.644, 18.488], [-7.211, 0.237, 19.516], [-0.835, 0.255, 19.515], [-9.314, 5.904, 19.488], [-5.084, 3.076, 19.478], [-2.946, 5.906, 19.532], [-11.434, 3.07, 19.528], [-9.598, 8.198, 20.008], [-3.233, 8.204, 20.006], [-11.705, 5.381, 20.008], [-7.482, 2.533, 19.982], [-5.354, 5.364, 20.012], [-1.114, 2.548, 19.991], [-7.481, 6.776, 20.67], [-1.1, 6.794, 20.674], [-9.598, 3.956, 20.663], [-5.358, 1.13, 20.658], [-3.248, 3.948, 20.672], [-11.727, 1.126, 20.672], [-5.066, 7.321, 21.167], [-11.428, 7.325, 21.174], [-7.206, 4.484, 21.159], [-2.96, 1.658, 21.15], [-0.833, 4.499, 21.155], [-9.321, 1.656, 21.164], [-8.884, 7.734, 22.186], [-2.508, 7.743, 22.188], [-10.997, 4.906, 22.197], [-6.766, 2.066, 22.172], [-4.639, 4.904, 22.196], [-0.387, 2.081, 22.177], [-6.477, 8.259, 22.67], [-0.099, 8.278, 22.666], [-8.589, 5.439, 22.7], [-4.363, 2.607, 22.677], [-2.232, 5.442, 22.696], [-10.721, 2.611, 22.688], [-4.346, 6.851, 23.372], [-10.71, 6.854, 23.368], [-6.493, 4.009, 23.351], [-2.234, 1.21, 23.325], [-0.113, 4.028, 23.338], [-8.599, 1.191, 23.342], [-6.739, 6.31, 23.842], [-0.358, 6.319, 23.826], [-8.879, 3.48, 23.844], [-4.636, 0.653, 23.818], [-2.55, 3.499, 23.843], [-10.988, 0.653, 23.842], [-7.206, 0.234, 24.848], [-0.82, 0.285, 24.826], [-9.321, 5.896, 24.898], [-5.096, 3.038, 24.858], [-2.93, 5.921, 24.897], [-11.48, 3.065, 24.874], [-9.576, 8.217, 25.379], [-3.216, 8.253, 25.362], [-11.732, 5.344, 25.401], [-7.496, 2.522, 25.394], [-5.364, 5.336, 25.388], [-1.142, 2.572, 25.34]]}}, {"contact_face": "(111)", "contact_strains_percent": [-0.7, -4.5], "area_angstrom2": 108.3, "formula": "As31In60Ni67P29Si60", "electron_barrier_eV": 0.14, "hole_barrier_eV": 0.61, "interface_energy_J_per_m2": 1.26, "k_mesh": [4, 2, 1], "largest_force_eV_per_angstrom": 0.077, "relaxation_settled": true, "thickest_mixed_layer_angstrom": 0.0, "contact_atoms": 127, "contact_atoms_over_3.6_angstrom_from_the_semiconductors": 83, "structure_from_the_learned_potential": {"lattice_angstrom": [[4.247, 4.248, 0.0], [-12.742, 12.744, 0.0], [5.195, -5.173, 43.959]], "species": ["Ni", "Ni", "Ni", "Ni", "Ni", "Ni", "Si", "Si", "Si", "Ni", "Ni", "Ni", "Si", "Si", "Si", "Ni", "Ni", "Si", "Si", "Si", "Ni", "Si", "Si", "Si", "Ni", "Ni", "Ni", "Ni", "Ni", "Ni", "Ni", "P", "P", "P", "P", "P", "In", "In", "In", "In", "In", "In", "As", "As", "As", "As", "As", "As", "In", "In", "In", "In", "In", "In", "P", "P", "P", "P", "P", "P", "In", "In", "In", "In", "In", "In", "As", "As", "As", "As", "As", "As", "In", "In", "In", "In", "In", "In", "P", "P", "P", "P", "P", "P", "In", "In", "In", "In", "In", "In", "As", "As", "As", "As", "As", "As", "In", "In", "In", "In", "In", "In", "P", "P", "P", "P", "P", "P", "In", "In", "In", "In", "In", "In", "As", "As", "As", "As", "As", "As", "In", "In", "In", "In", "In", "In", "P", "P", "P", "P", "P", "P", "In", "In", "In", "In", "In", "In", "As", "As", "As", "As", "As", "As", "In", "In", "In", "In", "In", "In", "As", "Ni", "Ni", "Ni", "Ni", "Ni", "Ni", "Si", "Si", "Si", "Si", "Ni", "Si", "Ni", "Ni", "Si", "Si", "Si", "Si", "Ni", "Ni", "Ni", "Si", "Si", "Si", "Ni", "Ni", "Ni", "Ni", "Ni", "Ni", "Si", "Si", "Si", "Ni", "Ni", "Ni", "Si", "Si", "Si", "Si", "Si", "Si", "Ni", "Ni", "Ni", "Si", "Si", "Si", "Ni", "Ni", "Ni", "Ni", "Ni", "Ni", "Si", "Si", "Si", "Ni", "Ni", "Ni", "Si", "Si", "Si", "Si", "Si", "Si", "Ni", "Ni", "Ni", "Si", "Si", "Si", "Ni", "Ni", "Ni", "Ni", "Ni", "Ni", "Si", "Si", "Si", "Ni", "Ni", "Ni", "Si", "Si", "Si", "Si", "Si", "Si", "Ni", "Ni", "Ni", "Si", "Si", "Si"], "cartesian_positions_angstrom": [[-10.894, 13.456, -17.247], [0.402, 7.793, -17.224], [-5.282, 10.593, -17.137], [-7.684, 11.544, -17.113], [-0.599, 1.566, -16.971], [-2.035, 8.699, -16.948], [-3.495, 7.016, -16.386], [-9.193, 9.809, -16.381], [2.212, 4.071, -16.144], [-5.759, 6.75, -16.096], [-0.03, 3.901, -16.099], [-7.238, 13.779, -16.151], [-11.641, 11.773, -15.964], [-2.076, 2.914, -15.864], [-0.198, 6.086, -15.794], [-2.391, 5.088, -15.764], [-3.812, 12.146, -15.702], [-9.213, 12.537, -15.703], [-3.481, 9.894, -15.638], [-6.03, 8.939, -15.614], [-9.473, 14.788, -15.541], [-6.107, 12.018, -15.369], [-4.703, 4.804, -15.351], [0.965, 1.948, -15.292], [-7.634, 10.414, -14.89], [-1.753, 7.246, -14.704], [3.879, 4.312, -14.654], [-4.22, 8.055, -14.512], [-10.125, 10.813, -14.504], [1.676, 5.607, -14.42], [-5.066, 10.466, -14.145], [-3.532, 6.048, -13.814], [-8.04, 14.904, -13.749], [-0.565, 1.956, -13.461], [-0.078, 6.505, -13.389], [-8.581, 10.574, -12.985], [-4.288, 12.282, -12.336], [-0.041, 4.229, -12.144], [-4.327, 8.913, -12.127], [-8.447, 16.908, -11.954], [-8.365, 12.879, -11.929], [-4.146, 4.355, -11.888], [-6.438, 8.455, -10.602], [-2.174, 8.584, -10.566], [2.085, 4.174, -10.539], [-10.571, 12.783, -10.466], [-6.214, 12.747, -10.474], [-2.021, 4.247, -10.405], [-6.398, 10.583, -8.991], [-10.592, 10.614, -8.945], [-2.123, 6.452, -8.959], [-2.119, 10.667, -8.954], [2.109, 2.129, -8.91], [2.123, 6.315, -8.95], [-4.247, 10.62, -7.501], [-8.495, 10.62, -7.501], [0.0, 6.372, -7.501], [-4.247, 6.372, -7.501], [-8.495, 14.868, -7.501], [0.0, 2.124, -7.501], [-4.247, 12.744, -6.048], [-8.495, 12.744, -6.048], [0.0, 8.496, -6.048], [-4.247, 8.496, -6.048], [0.0, 0.0, -6.048], [0.0, 4.248, -6.048], [-6.371, 12.744, -4.501], [-10.618, 12.744, -4.501], [-2.124, 8.496, -4.501], [-6.371, 8.496, -4.501], [2.124, 4.248, -4.501], [-2.124, 4.248, -4.501], [-6.371, 10.62, -2.952], [-10.618, 10.62, -2.952], [-2.124, 6.372, -2.952], [-2.124, 10.62, -2.952], [2.124, 2.124, -2.952], [2.124, 6.372, -2.952], [-4.247, 10.62, -1.5], [-8.495, 10.62, -1.5], [0.0, 6.372, -1.5], [-4.247, 6.372, -1.5], [-8.495, 14.868, -1.5], [0.0, 2.124, -1.5], [-4.247, 12.744, -0.047], [-8.495, 12.744, -0.047], [0.0, 8.496, -0.047], [-4.247, 8.496, -0.047], [0.0, 0.0, -0.047], [0.0, 4.248, -0.047], [-6.371, 12.744, 1.5], [-10.618, 12.744, 1.5], [-2.124, 8.496, 1.5], [-6.371, 8.496, 1.5], [2.124, 4.248, 1.5], [-2.124, 4.248, 1.5], [-6.371, 10.62, 3.048], [-10.618, 10.62, 3.048], [-2.124, 6.372, 3.048], [-2.124, 10.62, 3.048], [2.124, 2.124, 3.048], [2.124, 6.372, 3.048], [-4.247, 10.62, 4.501], [-8.495, 10.62, 4.501], [0.0, 6.372, 4.501], [-4.247, 6.372, 4.501], [-8.495, 14.868, 4.501], [0.0, 2.124, 4.501], [-4.247, 12.744, 5.954], [-8.495, 12.744, 5.954], [0.0, 8.496, 5.954], [-4.247, 8.496, 5.954], [0.0, 0.0, 5.954], [0.0, 4.248, 5.954], [-6.371, 12.744, 7.501], [-10.618, 12.744, 7.501], [-2.124, 8.496, 7.501], [-6.371, 8.496, 7.501], [2.124, 4.248, 7.501], [-2.124, 4.248, 7.501], [-6.364, 10.619, 9.058], [-10.586, 10.614, 9.05], [-2.168, 6.38, 9.042], [-2.127, 10.626, 9.061], [2.157, 2.128, 9.03], [2.09, 6.363, 9.034], [0.007, 2.068, 10.421], [-0.046, 6.32, 10.471], [-8.466, 14.936, 10.491], [-4.268, 6.468, 10.543], [-8.47, 10.508, 10.54], [-4.246, 10.64, 10.544], [-8.48, 12.739, 11.771], [-0.022, 8.498, 11.819], [-0.01, 4.142, 11.878], [-0.005, 0.067, 12.017], [-4.296, 8.595, 12.086], [-4.167, 12.659, 12.136], [-2.181, 4.054, 13.377], [-6.474, 12.68, 13.446], [-2.052, 8.663, 13.473], [-10.479, 12.758, 13.466], [2.048, 4.241, 13.495], [-6.326, 8.521, 13.893], [-2.09, 6.319, 14.644], [-9.879, 14.89, 14.956], [-10.466, 10.559, 14.962], [1.31, 6.35, 15.092], [-7.276, 10.882, 15.207], [-5.494, 6.266, 15.263], [-0.102, 1.064, 15.764], [-6.359, 8.637, 16.345], [-8.007, 15.811, 16.598], [-0.676, 6.013, 16.694], [-8.86, 9.532, 16.817], [2.446, 3.97, 16.864], [-3.303, 6.542, 16.911], [-6.056, 12.143, 17.429], [1.049, 2.303, 17.474], [-4.68, 4.9, 17.525], [-2.938, 11.322, 17.71], [-1.267, 2.026, 17.741], [-1.554, 4.273, 17.772], [-8.321, 11.83, 17.768], [-2.692, 9.07, 17.755], [-10.447, 10.782, 17.806], [-8.588, 14.043, 17.81], [-4.739, 8.011, 17.826], [0.912, 5.119, 17.982], [-10.649, 13.006, 18.141], [-4.938, 10.222, 18.094], [0.718, 7.362, 18.23], [-7.149, 9.862, 18.259], [-1.64, 7.101, 18.367], [4.088, 4.309, 18.417], [-10.083, 15.282, 19.069], [-4.43, 12.505, 19.029], [-3.067, 5.369, 19.157], [-5.466, 6.339, 19.254], [-6.87, 13.362, 19.298], [0.158, 3.445, 19.354], [-1.306, 1.765, 20.027], [-8.343, 11.672, 20.021], [-2.681, 8.879, 20.009], [0.705, 5.729, 20.326], [-10.601, 11.406, 20.271], [-4.939, 8.629, 20.229], [0.43, 7.942, 20.46], [-10.898, 13.63, 20.395], [-5.235, 10.854, 20.348], [-1.366, 4.644, 20.536], [-8.406, 14.54, 20.508], [-7.003, 7.5, 20.457], [-1.65, 6.877, 20.667], [-8.725, 16.765, 20.68], [-7.276, 9.714, 20.638], [-3.911, 6.679, 20.882], [1.774, 3.777, 20.91], [-5.278, 13.705, 20.894], [-1.089, 9.197, 21.587], [0.318, 2.086, 21.607], [-6.745, 12.015, 21.606], [-2.112, 2.987, 21.918], [-9.2, 12.903, 21.872], [-3.545, 10.113, 21.835], [0.674, 5.538, 22.613], [-10.663, 11.209, 22.569], [-5.015, 8.423, 22.538], [-1.576, 5.318, 22.851], [-8.666, 15.225, 22.828], [-7.258, 8.16, 22.812], [-1.878, 7.542, 22.944], [-0.465, 0.453, 22.969], [-7.532, 10.367, 22.951], [-3.648, 4.22, 23.057], [-10.733, 14.106, 23.051], [-5.061, 11.275, 23.102], [-3.948, 6.445, 23.166], [1.73, 3.582, 23.213], [-5.357, 13.49, 23.21], [-6.192, 6.204, 23.41], [-0.511, 3.338, 23.49], [-7.612, 13.256, 23.453], [-3.414, 8.768, 24.11], [2.265, 5.894, 24.19], [-9.069, 11.546, 24.157], [-0.182, 6.808, 24.414], [-11.52, 12.463, 24.42], [-5.848, 9.633, 24.452], [-1.614, 5.084, 25.149], [-8.719, 15.024, 25.136], [-7.319, 7.945, 25.124], [-3.897, 4.878, 25.313], [-10.974, 14.821, 25.313], [-5.313, 11.915, 25.46], [-4.185, 7.11, 25.476], [1.458, 4.287, 25.582], [-9.851, 9.895, 25.527], [-1.717, 8.029, 25.557], [-0.282, 0.923, 25.641], [-7.386, 10.819, 25.635], [-6.252, 5.994, 25.708], [-0.578, 3.155, 25.796], [-7.664, 13.058, 25.743], [-4.23, 9.947, 26.064], [-2.846, 2.873, 26.015], [-9.924, 12.822, 25.959]]}, "structure_relaxed_in_r2scan": {"lattice_angstrom": [[4.247, 4.248, 0.0], [-12.742, 12.744, 0.0], [5.283, -5.185, 43.981]], "species": ["Ni", "Ni", "Ni", "Ni", "Ni", "Ni", "Si", "Si", "Si", "Ni", "Ni", "Ni", "Si", "Si", "Si", "Ni", "Ni", "Si", "Si", "Si", "Ni", "Si", "Si", "Si", "Ni", "Ni", "Ni", "Ni", "Ni", "Ni", "Ni", "P", "P", "P", "P", "P", "In", "In", "In", "In", "In", "In", "As", "As", "As", "As", "As", "As", "In", "In", "In", "In", "In", "In", "P", "P", "P", "P", "P", "P", "In", "In", "In", "In", "In", "In", "As", "As", "As", "As", "As", "As", "In", "In", "In", "In", "In", "In", "P", "P", "P", "P", "P", "P", "In", "In", "In", "In", "In", "In", "As", "As", "As", "As", "As", "As", "In", "In", "In", "In", "In", "In", "P", "P", "P", "P", "P", "P", "In", "In", "In", "In", "In", "In", "As", "As", "As", "As", "As", "As", "In", "In", "In", "In", "In", "In", "P", "P", "P", "P", "P", "P", "In", "In", "In", "In", "In", "In", "As", "As", "As", "As", "As", "As", "In", "In", "In", "In", "In", "In", "As", "Ni", "Ni", "Ni", "Ni", "Ni", "Ni", "Si", "Si", "Si", "Si", "Ni", "Si", "Ni", "Ni", "Si", "Si", "Si", "Si", "Ni", "Ni", "Ni", "Si", "Si", "Si", "Ni", "Ni", "Ni", "Ni", "Ni", "Ni", "Si", "Si", "Si", "Ni", "Ni", "Ni", "Si", "Si", "Si", "Si", "Si", "Si", "Ni", "Ni", "Ni", "Si", "Si", "Si", "Ni", "Ni", "Ni", "Ni", "Ni", "Ni", "Si", "Si", "Si", "Ni", "Ni", "Ni", "Si", "Si", "Si", "Si", "Si", "Si", "Ni", "Ni", "Ni", "Si", "Si", "Si", "Ni", "Ni", "Ni", "Ni", "Ni", "Ni", "Si", "Si", "Si", "Ni", "Ni", "Ni", "Si", "Si", "Si", "Si", "Si", "Si", "Ni", "Ni", "Ni", "Si", "Si", "Si"], "cartesian_positions_angstrom": [[-10.924, 13.424, -17.268], [0.38, 7.767, -17.212], [-5.298, 10.578, -17.207], [-7.69, 11.537, -17.146], [-0.593, 1.555, -16.981], [-2.046, 8.701, -16.952], [-3.498, 6.993, -16.369], [-9.199, 9.806, -16.358], [2.209, 4.068, -16.142], [-5.772, 6.764, -16.1], [-0.026, 3.886, -16.139], [-7.232, 13.758, -16.132], [-11.672, 11.745, -15.995], [-2.075, 2.906, -15.877], [-0.213, 6.054, -15.789], [-2.4, 5.068, -15.745], [-3.808, 12.134, -15.753], [-9.224, 12.512, -15.752], [-3.509, 9.906, -15.659], [-6.053, 8.98, -15.619], [-9.476, 14.757, -15.582], [-6.072, 11.975, -15.437], [-4.718, 4.844, -15.356], [0.96, 1.963, -15.298], [-7.666, 10.505, -14.896], [-1.749, 7.261, -14.702], [3.888, 4.29, -14.658], [-4.231, 8.062, -14.53], [-10.157, 10.866, -14.494], [1.678, 5.608, -14.424], [-5.063, 10.476, -14.114], [-3.53, 6.061, -13.795], [-8.056, 14.9, -13.786], [-0.503, 1.955, -13.469], [-0.075, 6.504, -13.383], [-8.598, 10.557, -12.963], [-4.282, 12.269, -12.334], [-0.057, 4.227, -12.116], [-4.294, 8.939, -12.144], [-8.452, 16.925, -11.944], [-8.354, 12.843, -11.931], [-4.128, 4.354, -11.888], [-6.412, 8.446, -10.614], [-2.157, 8.573, -10.567], [2.082, 4.182, -10.533], [-10.563, 12.782, -10.476], [-6.215, 12.744, -10.463], [-2.029, 4.245, -10.378], [-6.404, 10.561, -9.002], [-10.588, 10.612, -8.951], [-2.123, 6.461, -8.956], [-2.114, 10.663, -8.959], [2.109, 2.125, -8.914], [2.124, 6.311, -8.942], [-4.247, 10.62, -7.501], [-8.495, 10.62, -7.501], [0.0, 6.372, -7.501], [-4.247, 6.372, -7.501], [-8.495, 14.868, -7.501], [0.0, 2.124, -7.501], [-4.247, 12.744, -6.048], [-8.495, 12.744, -6.048], [0.0, 8.496, -6.048], [-4.247, 8.496, -6.048], [0.0, 0.0, -6.048], [0.0, 4.248, -6.048], [-6.371, 12.744, -4.501], [-10.618, 12.744, -4.501], [-2.124, 8.496, -4.501], [-6.371, 8.496, -4.501], [2.124, 4.248, -4.501], [-2.124, 4.248, -4.501], [-6.371, 10.62, -2.952], [-10.618, 10.62, -2.952], [-2.124, 6.372, -2.952], [-2.124, 10.62, -2.952], [2.124, 2.124, -2.952], [2.124, 6.372, -2.952], [-4.247, 10.62, -1.5], [-8.495, 10.62, -1.5], [0.0, 6.372, -1.5], [-4.247, 6.372, -1.5], [-8.495, 14.868, -1.5], [0.0, 2.124, -1.5], [-4.247, 12.744, -0.047], [-8.495, 12.744, -0.047], [0.0, 8.496, -0.047], [-4.247, 8.496, -0.047], [0.0, 0.0, -0.047], [0.0, 4.248, -0.047], [-6.371, 12.744, 1.5], [-10.618, 12.744, 1.5], [-2.124, 8.496, 1.5], [-6.371, 8.496, 1.5], [2.124, 4.248, 1.5], [-2.124, 4.248, 1.5], [-6.371, 10.62, 3.048], [-10.618, 10.62, 3.048], [-2.124, 6.372, 3.048], [-2.124, 10.62, 3.048], [2.124, 2.124, 3.048], [2.124, 6.372, 3.048], [-4.247, 10.62, 4.501], [-8.495, 10.62, 4.501], [0.0, 6.372, 4.501], [-4.247, 6.372, 4.501], [-8.495, 14.868, 4.501], [0.0, 2.124, 4.501], [-4.247, 12.744, 5.954], [-8.495, 12.744, 5.954], [0.0, 8.496, 5.954], [-4.247, 8.496, 5.954], [0.0, 0.0, 5.954], [0.0, 4.248, 5.954], [-6.371, 12.744, 7.501], [-10.618, 12.744, 7.501], [-2.124, 8.496, 7.501], [-6.371, 8.496, 7.501], [2.124, 4.248, 7.501], [-2.124, 4.248, 7.501], [-6.374, 10.62, 9.062], [-10.591, 10.611, 9.057], [-2.164, 6.38, 9.047], [-2.121, 10.625, 9.066], [2.153, 2.129, 9.036], [2.088, 6.363, 9.042], [0.004, 2.076, 10.435], [-0.045, 6.321, 10.479], [-8.474, 14.938, 10.494], [-4.26, 6.476, 10.541], [-8.48, 10.502, 10.534], [-4.249, 10.65, 10.527], [-8.485, 12.735, 11.771], [-0.02, 8.503, 11.831], [-0.038, 4.145, 11.904], [-0.002, 0.071, 12.03], [-4.3, 8.612, 12.082], [-4.174, 12.654, 12.148], [-2.194, 4.09, 13.408], [-6.482, 12.676, 13.436], [-2.071, 8.695, 13.458], [-10.479, 12.759, 13.475], [2.044, 4.238, 13.498], [-6.331, 8.559, 13.868], [-2.09, 6.382, 14.648], [-9.875, 14.877, 14.972], [-10.497, 10.545, 14.97], [1.28, 6.358, 15.099], [-7.324, 10.889, 15.201], [-5.541, 6.273, 15.278], [-0.134, 1.096, 15.742], [-6.385, 8.631, 16.339], [-8.01, 15.839, 16.596], [-0.707, 5.943, 16.664], [-8.889, 9.529, 16.815], [2.429, 3.961, 16.878], [-3.323, 6.527, 16.902], [-6.077, 12.132, 17.415], [1.033, 2.285, 17.494], [-4.707, 4.924, 17.556], [-2.971, 11.31, 17.67], [-1.284, 2.021, 17.759], [-1.563, 4.256, 17.786], [-8.353, 11.859, 17.779], [-2.716, 9.081, 17.768], [-10.458, 10.801, 17.812], [-8.619, 14.058, 17.774], [-4.752, 8.0, 17.804], [0.887, 5.121, 17.98], [-10.67, 13.019, 18.16], [-4.974, 10.212, 18.094], [0.692, 7.364, 18.206], [-7.188, 9.896, 18.234], [-1.64, 7.098, 18.309], [4.081, 4.318, 18.411], [-10.1, 15.29, 19.087], [-4.436, 12.508, 19.01], [-3.075, 5.391, 19.147], [-5.492, 6.352, 19.275], [-6.876, 13.382, 19.283], [0.156, 3.459, 19.383], [-1.282, 1.747, 20.038], [-8.347, 11.671, 20.022], [-2.687, 8.857, 20.007], [0.726, 5.742, 20.318], [-10.603, 11.412, 20.296], [-4.947, 8.626, 20.236], [0.433, 7.95, 20.441], [-10.904, 13.63, 20.407], [-5.23, 10.851, 20.346], [-1.377, 4.665, 20.517], [-8.413, 14.539, 20.508], [-7.032, 7.512, 20.452], [-1.639, 6.881, 20.647], [-8.724, 16.759, 20.694], [-7.28, 9.716, 20.627], [-3.905, 6.673, 20.882], [1.766, 3.776, 20.931], [-5.284, 13.711, 20.879], [-1.101, 9.188, 21.588], [0.312, 2.065, 21.642], [-6.746, 12.015, 21.593], [-2.112, 2.99, 21.894], [-9.192, 12.906, 21.888], [-3.538, 10.115, 21.838], [0.687, 5.524, 22.604], [-10.648, 11.196, 22.595], [-4.986, 8.403, 22.544], [-1.574, 5.319, 22.82], [-8.657, 15.213, 22.847], [-7.233, 8.163, 22.808], [-1.86, 7.528, 22.944], [-0.444, 0.422, 22.999], [-7.51, 10.366, 22.947], [-3.646, 4.218, 23.049], [-10.728, 14.1, 23.069], [-5.05, 11.287, 23.081], [-3.934, 6.426, 23.178], [1.733, 3.567, 23.237], [-5.332, 13.483, 23.218], [-6.18, 6.2, 23.415], [-0.521, 3.348, 23.472], [-7.591, 13.253, 23.454], [-3.393, 8.758, 24.115], [2.282, 5.875, 24.189], [-9.04, 11.53, 24.176], [-0.145, 6.801, 24.401], [-11.476, 12.448, 24.445], [-5.812, 9.64, 24.431], [-1.583, 5.076, 25.127], [-8.666, 15.001, 25.166], [-7.273, 7.931, 25.117], [-3.868, 4.873, 25.326], [-10.925, 14.797, 25.337], [-5.269, 11.909, 25.464], [-4.128, 7.086, 25.48], [1.533, 4.246, 25.599], [-9.799, 9.877, 25.541], [-1.686, 8.023, 25.55], [-0.248, 0.925, 25.658], [-7.339, 10.812, 25.631], [-6.225, 5.97, 25.716], [-0.548, 3.147, 25.765], [-7.615, 13.038, 25.752], [-4.21, 9.942, 26.054], [-2.816, 2.888, 25.996], [-9.886, 12.816, 25.997]]}}], "notes_on_the_results": {"notes": ["in cells 1 and 2 the two interfaces together are rich in the semiconductor's anions, as the search could choose among a face's endings and add atoms; a real contact with fewer to draw on could have another barrier", "at electron barriers under 0.10 eV the Fermi level is inside r²SCAN's own conduction band, whose electrons may hold the barrier up", "the search could add or remove atoms at the chemical potentials given, as if from a reservoir, and the interface energy includes what that gained; had the two crystals been their only source, with pure elements left over or the alloy's proportions shifted, the same cells would give 1.74 J/m², or less if those elements reacted in turn", "along (001) this ordered alloy is a stack of pure planes, and the search tried only three of each face's four endings, so which parent compound's layer meets the contact, and a surplus of up to a plane, may come from that limit or from only a slight preference"]}, "run_times": ["structure search with the learned potential PET-MAD, 6 runs (227 to 270 atoms): 861 to 1,515 s each on 16 vCPUs (AMD EPYC, Intel Xeon).", "r²SCAN relaxation in our DFT code, 3 runs (247 to 270 atoms): 206 to 664 s each on 60 vCPUs (AMD EPYC, Intel Xeon).", "r²SCAN single point in our DFT code (270 atoms): 1,546 s on 60 vCPUs (Intel Xeon).", "r²SCAN single point in our DFT code, 2 runs (247 to 248 atoms): 226 to 287 s each on 60 vCPUs (AMD EPYC, Intel Xeon)."]}